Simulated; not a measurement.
{"formula": "Ti5VSb2", "space_group": "P-4m2", "property": "altermagnetism and spin splitting", "method": {"name": "r²SCAN", "program": "dft", "known_error": "Its classing of a given order agreed with a second analysis for all 137 antiferromagnets in our tests, so it is as sure as the calculated order and structure."}, "notes": ["In the calculated order, spins are opposed in all of the V–V pairs at 5.15 Å and in none at 5.22 Å. The real crystal's pattern can be another.", "The values leave out spin–orbit coupling.", "The remaining notes are on the crystal's structure and ground state.", "r²SCAN can give a metal moments that are too large, or that the real one lacks, and can choose the wrong order."], "values": {"is_altermagnet": false, "largest_spin_moment_within_a_sphere_μB": 1.7}, "structure": {"cell": {"a": 5.15, "c": 5.22}, "sites": [["Ti", "1a", 0, 0, 0], ["Ti", "4k", 0.248, 0.5, 0.2492], ["V", "1d", 0, 0, 0.5], ["Sb", "2g", 0, 0.5, 0.7495]], "relaxed_in": "r²SCAN", "starting_structure": "a calculated one from the Open Quantum Materials Database"}, "ground_state": {"method": "r²SCAN", "program": "dft", "energy_above_hull_meV_per_atom": 26, "magnetic_order": "antiferromagnetic"}, "notes_on_the_results": {"notes": ["It isn't an altermagnet, since a translation takes one spin's atoms to the other's, which makes the two spins' bands the same at every k-point. None of the orders that were searched is one."]}}